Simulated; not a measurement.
{"formula": "Pb7Bi4Se13", "space_group": "C2/m", "property": "the gap and the moments in a hybrid functional", "method": {"name": "a hybrid functional, starting from the crystal as relaxed in r²SCAN+rVV10", "program": "dft", "settings": {"hybrid": "PBE0"}, "run_in": "PBE0", "as_run": ["The DFT code calculated the crystal as relaxed in r²SCAN+rVV10, with no atom moved, in PBE0, which has 25% exact exchange at every range, with the rest of exchange and correlation from PBE."], "in_general": "Bands and any moments are made self-consistent in the hybrid from the ground state's magnetic order, with atoms held and without spin–orbit coupling. The less a crystal screens, the more exact exchange it needs. In our tests against 125 nonmagnetic solids' measured gaps, HSE06 was mostly nearer where PBE0 gave under 5 eV, which averaged 0.5 too wide. PBE0 was nearer above. Beyond 6.5 eV both fell short. The DFT code gives the levels and the moments, and our own scripts find the band edges among them.", "caveats": ["Spin–orbit coupling, which is left out, may narrow or close this gap. In our tests on 266 insulators with bismuth, pooled over methods from PBE and r²SCAN to hybrids and G₀W₀, it took 0.45 eV off the gap in the median, and up to 1.7.", "The real crystal has Pb and Bi partly mixed. This is an ordered model of it."]}, "notes": ["The DFT code calculated the crystal as relaxed in r²SCAN+rVV10, with no atom moved, in PBE0, which has 25% exact exchange at every range, with the rest of exchange and correlation from PBE."], "values": {"band_gap_by_PBE0_in_eV": 1.52}, "structure": {"cell": {"a": 14.072, "b": 4.229, "c": 23.654, "beta": 96.79}, "sites": [["Pb", "2a", 0, 0, 0], ["Pb", "4i", 0.1472, 0, 0.5414], ["Pb", "4i", 0.2611, 0, 0.2844], ["Pb", "4i", 0.4799, 0, 0.163], ["Bi", "4i", 0.2571, 0, 0.9138], ["Bi", "4i", 0.4407, 0, 0.6234], ["Se", "2d", 0, 0.5, 0.5], ["Se", "4i", 0.0784, 0, 0.6518], ["Se", "4i", 0.1207, 0, 0.1178], ["Se", "4i", 0.1514, 0, 0.8071], ["Se", "4i", 0.2082, 0, 0.408], ["Se", "4i", 0.3672, 0, 0.0402], ["Se", "4i", 0.3834, 0, 0.7314]], "relaxed_in": "r²SCAN+rVV10", "starting_structure": "a calculated one from the Materials Project"}, "notes_on_the_results": {"notes": ["Band gap (PBE0): 1.52 eV, direct, at the zone-boundary point k = (1, 0, −0.5). Spin–orbit coupling, which is left out, may narrow or close this gap. In our tests on 266 insulators with bismuth, pooled over methods from PBE and r²SCAN to hybrids and G₀W₀, it took 0.45 eV off the gap in the median, and up to 1.7. r²SCAN+rVV10's own gap is 0.77 eV, and direct. Here k is in the reciprocal axes of the conventional cell."]}, "run_times": {"this_calculation": ["PBE0 single point (24 atoms, 20 k-points): 94 s on 32 vCPUs (AMD EPYC).", "PBE0 single point with band energies (24 atoms, 20 k-points, bands at 7 k-points): 2.6 min on 32 vCPUs (AMD EPYC).", "Together these used 2.2 vCPU-hours."]}}